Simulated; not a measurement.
{"formula": "Pb5S2I6", "space_group": "C2/m", "property": "relaxed structure and ground state", "method": {"name": "r²SCAN+rVV10", "program": "dft", "spin_orbit_shift_from": {"band gap": "r²SCAN+rVV10+SOC", "formation energy": "r²SCAN+rVV10+SOC"}, "in_general": "The crystal is relaxed with density functional theory in a plane-wave PAW code, using r²SCAN+rVV10, with spin. That is r²SCAN, a meta-GGA functional, with the nonlocal rVV10 term for dispersion forces. DFT starts from a learned potential's guess (PET-MAD or PET-OMat) where that lies near the starting structure, and from the starting structure too where the guess goes far. A few collinear magnetic orders are tried wherever a moment survives, and the relaxation keeps the starting symmetry unless such an order lowers it. All this is at 0 K, for perfectly ordered crystals, without zero-point energy, spin–orbit coupling or a Hubbard U."}, "values": {"volume_Å3_per_atom": 35.74, "density_g_per_cm3": 6.65, "formation_energy_eV_per_atom": -0.719, "cohesive_energy_eV_per_atom": 3.06, "band_gap_eV": 2.09, "least_direct_gap_eV": 2.09, "formation_energy_with_spin_orbit_eV_per_atom": -0.625, "band_gap_with_spin_orbit_eV": 1.58, "magnetic_order": "none"}, "structure": {"cell": {"a": 14.4, "b": 4.451, "c": 14.642, "beta": 98.04}, "sites": [["Pb", "2a", 0, 0, 0], ["Pb", "4i", 0.127, 0, 0.4637], ["Pb", "4i", 0.216, 0, 0.7606], ["S", "4i", 0.281, 0, 0.5951], ["I", "4i", 0.1193, 0, 0.2036], ["I", "4i", 0.3633, 0, 0.0645], ["I", "4i", 0.4268, 0, 0.3557]], "relaxed_in": "r²SCAN+rVV10", "starting_structure": "a measured one from the Crystallography Open Database", "before_relaxation": {"space_group": "C2/m", "cell": {"a": 14.338, "b": 4.437, "c": 14.552, "beta": 98.04}, "sites": [["Pb", "2a", 0, 0, 0], ["Pb", "4i", 0.1266, 0, 0.4633], ["Pb", "4i", 0.2164, 0, 0.7606], ["S", "4i", 0.2803, 0, 0.5943], ["I", "4i", 0.1185, 0, 0.2043], ["I", "4i", 0.3637, 0, 0.064], ["I", "4i", 0.4266, 0, 0.3565]]}}, "measured": ["Measured at an unlisted temperature: a = 14.338 Å, b = 4.437 Å, c = 14.552 Å and β = 98.04° (Zeitschrift für Naturforschung B 25, 223, 1970; COD 7222854). The relaxed volume is 1.4% larger. In the measured cell, the relaxed fractional coordinates put every atom within 0.02 Å of its measured place."], "notes_on_the_results": {"notes": ["Relaxed Pb₅S₂I₆: space group C2/m, 13 atoms in the primitive cell, 35.74 Å³ per atom, 6.65 g/cm³", "Neighbours: Pb1 has 6 I (4 at 3.20 and 2 at 3.23 Å) [PbI₆ octahedron]. Pb2 has 3 S (1 at 2.73 and 2 at 2.79 Å) and 5 I (2 at 3.62, 1 at 3.79 and 2 at 3.81 Å). Pb3 has 1 S at 2.72 Å and 6 I (2 at 3.24, 2 at 3.33 and 2 at 3.69 Å). S has 4 Pb (1 at 2.72, 1 at 2.73 and 2 at 2.79 Å). I1 has 4 Pb (1 at 3.23, 2 at 3.24 and 1 at 3.79 Å). I2 has 4 Pb (2 at 3.20 and 2 at 3.69 Å, the nearest two 88° apart). I3 has 6 Pb (2 at 3.33, 2 at 3.62 and 2 at 3.81 Å). The shortest Pb–Pb distance is 3.95 Å.", "Formation energy: −0.719 eV per atom, from fcc Pb (space group Fm-3m), orthorhombic S₈ (space group Fddd) and solid I₂ (space group Cmce).", "Magnetism: no moments survive from a start with parallel spins.", "Band gap (r²SCAN+rVV10): 2.09 eV, direct, at the zone-boundary point k = (1, 0, 0). Here k is in the reciprocal axes of the conventional cell.", "Band gap in r²SCAN+rVV10, with spin–orbit coupling: 1.58 eV, against 2.09 eV without it. With it the least direct gap is 1.63 eV.", "In r²SCAN+rVV10 the coupling raises the formation energy by 0.094 eV per atom, to −0.625."]}, "run_times": {"this_calculation": ["r²SCAN+rVV10 single point, 2 runs (13 atoms): 9 s (15 k-points) and 35 s (25 k-points, spin-polarised) on 4 vCPUs (Intel Xeon).", "r²SCAN+rVV10 relaxation, 2 runs (13 atoms): 7 s (80 k-points, 2 steps) and 31 s (25 k-points, 8 steps) on 16 vCPUs.", "r²SCAN+rVV10 single point with band energies (13 atoms, 24 k-points, bands at 63 k-points): 8 s on 16 vCPUs (AMD EPYC).", "r²SCAN+rVV10 single point with band energies (13 atoms, 24 k-points, bands at 10 k-points): 14 s on 4 vCPUs (Intel Xeon).", "r²SCAN+rVV10+SOC single point with band energies, 2 runs (13 atoms, 15 k-points): 17 s (bands at 10 k-points) and 35 s (with a search for the band edges over many further k-points) on 16 vCPUs.", "Together these used 30 vCPU-minutes."]}}